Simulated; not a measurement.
{"material": "amorphous La₂O₃", "defect": "Mo in place of La", "method": "These results are calculated by density functional theory, in the hybrid HSE06 unless a key names another functional. The film is modelled by 6 periodic cells, with no surface, which were chosen from 9 for a low energy and a wide gap. First the learned potential PET-MAD-S 1.6 quenched them from the melt at about 400 K/ps, with springs to keep hot anions from pairing. r²SCAN then aged each by keeping whichever of over 100 local disturbances lowered it, and r²SCAN+rVV10 relaxed it to zero stress. Plain r²SCAN then relaxed its atoms once more. Each site is a random La atom of a cell. The film only relaxes about the defect, and isn't melted or annealed with it, so an impurity that was there during growth may be bonded otherwise. Our plane-wave PAW DFT code relaxed each charge at fixed volume and spin, first in r²SCAN (500 eV) from distorted starts and from the neighbouring charges' structures, and then in HSE06 (450 eV) from the best of those, at Γ. Spin–orbit coupling and zero-point motion are left out. Charged cells have Kumagai and Oba's correction, and vertical levels that of Gake et al., both in our own code, with the film's dielectric constants from perturbation theory in r²SCAN, at Γ in one to three of its cells.", "known_error": "In our tests, mostly on vacancies, H and main-group guests in oxides and nitrides, a site's thermodynamic level in HSE06 moved by 0.05 eV in VASP at the same structures (root mean square), by 0.2 in a cell four times as large, and by 0.2 with 60% more starts, which moved a mean of six sites by 0.1. Most hardly moved, and a few by 1 eV or more. Those starts moved HSE06's vertical levels by 0.4 eV, and formation energies in both HSE06 and r²SCAN by 0.2, apart from two sites in Si₃N₄. Where we compared them, HSE06's gaps of such cells lay from about 1.5 eV under measured ones (SiO₂ and AlN) to about 1 over (Nb₂O₅), so whether a level near an edge is in a real film's gap isn't settled.", "check_against_measurements": "In HSE06, eleven vertical levels in amorphous oxides were 0.9 eV from measured absorption, photoemission and detrapping energies (root mean square), which misses our bar of 0.6, though an absorption also has the attraction that these leave out. The error in a change was 1.2 eV, against 2.1 for predicting none. HSE06's thermodynamic levels in two silicate glasses failed against redox potentials in melts: under 80% of pairs were in order, and changes were worse than predicting none. A melt compensates each charge and these cells don't, and the errors follow the defect's charge, by about 1 eV for each unit.", "definitions": "A level is the Fermi level at which two relaxed charges are equal in energy, whatever barrier lies between them. A vertical level keeps the atoms of its first charge, and has no attraction between electron and hole. Each method's edges are its own highest filled and lowest empty levels of the same cell with nothing added. They can be tail states, and they and the film's own traps can lie on the miscoordinated atoms that a fast quench leaves. U is the level at which a charge gains an electron less that at which it loses one. It is given only at sites where every carrier is on or beside the defect, and the spin on the Mo changes in both steps with no bond between anions made or broken, so its mean needn't be the difference of the mean levels. A carrier counts as spread if under about half of it lies in a sphere of 15 atoms' volume. So small a cell can't hold a shallow, hydrogen-like state. A state with no unpaired electron is spin-restricted. Each method has its own state of each charge, which is the lowest that it found, except that one with a spread carrier has to be 0.7 eV lower to count, and one with a carrier trapped elsewhere 0.5 eV. Charges that weren't tried can be lower, as the film itself can trap further carriers. A bond is any contact within 0.45 Å of the covalent radii's sum that no third atom bridges at over 80°. Formation energies have the Fermi level at the method's own valence edge, and exchange atoms with bcc Mo and double hcp La. They leave out what the glass itself gained, where undoing the defect shows a gain. If the Mo held all the change, its formal valence would be the charge plus 3. An atom's spin or share is that in its Voronoi cell.", "charges_tried": ["+3", "+2", "+1", "0", "−1"], "site": "4 of 6", "place_angstrom": [0.75, 4.05, 10.49], "bonds_of_the_La_that_was_there_in_r2scan": "O at 2.34, O at 2.38, O at 2.46, O at 2.51, O at 2.62, O at 2.68, O at 2.85 Å", "the_host_cells_atoms_by_number_of_bonds_in_r2scan": {"La": {"5": 1, "6": 29, "7": 12}, "O": {"3": 2, "4": 48, "5": 13}}, "structure_before_relaxing_made_from_the_r2scan_host": {"lattice_angstrom": [[11.757, 0.444, 0.135], [0.454, 12.668, -0.64], [0.139, -0.635, 12.331]], "positions_angstrom": {"La1": [8.71, 5.43, 1.19], "La2": [9.55, 11.95, 7.87], "La3": [7.86, 2.36, 2.75], "La4": [1.95, 3.36, 6.98], "La5": [11.93, 8.4, 2.04], "La6": [4.25, 1.99, 0.21], "La7": [7.84, 1.66, 11.31], "La8": [10.74, 0.7, 5.07], "La9": [5.92, 7.7, 11.26], "La10": [7.96, 8.59, 8.49], "La11": [1.58, 0.22, 9.69], "La12": [5.89, 8.88, 5.01], "La13": [4.77, 3.44, 4.09], "La14": [8.48, 4.96, 9.33], "La15": [11.64, 6.86, 7.69], "La16": [9.58, 9.23, 5.08], "La17": [1.77, 1.39, 3.23], "La18": [6.97, 2.6, 7.31], "La19": [8.02, 5.66, 5.15], "La20": [7.64, 12.29, 4.85], "La21": [10.27, 7.35, 11.23], "La22": [2.16, 4.77, 1.53], "La23": [5.25, -0.96, 9.1], "La24": [11.74, 10.65, 10.45], "La25": [5.3, 6.48, 2.18], "La26": [1.14, 10.42, 6.13], "La27": [3.4, 10.69, 11.77], "La28": [4.45, 4.34, 10.56], "La29": [5.99, 12.09, 1.92], "La30": [3.02, 10.23, 2.89], "La31": [3.41, 8.79, 8.27], "La32": [8.03, 10.83, 11.3], "La33": [2.44, 7.03, 4.78], "La34": [10.4, 11.67, 1.53], "La35": [8.1, 8.89, 1.88], "La36": [10.56, 2.59, 7.92], "La37": [-0.41, 4.47, 4.18], "La38": [3.42, 0.09, 6.18], "La39": [2.16, 7.85, -0.99], "La40": [11.33, 1.46, 12.9], "La41": [5.42, 6.02, 7.64], "O42": [1.22, 5.28, 5.9], "O43": [2.26, 9.37, 10.19], "O44": [12.27, 3.6, 2.28], "O45": [11.42, 0.79, 2.72], "O46": [8.13, 8.54, 11.21], "O47": [9.83, 7.42, 1.35], "O48": [8.14, 11.16, 1.25], "O49": [3.04, 2.19, 5.17], "O50": [7.15, 7.37, 3.6], "O51": [9.23, 4.46, 3.45], "O52": [9.61, 6.99, 8.87], "O53": [2.68, 3.68, -0.59], "O54": [0.21, 11.49, 8.22], "O55": [11.57, 2.82, 5.55], "O56": [4.14, 5.89, 12.44], "O57": [7.67, 10.12, 3.98], "O58": [8.8, 4.18, 7.06], "O59": [11.78, 2.26, 10.63], "O60": [3.45, 11.12, 7.32], "O61": [9.78, 4.99, 11.3], "O62": [6.14, 4.03, 8.84], "O63": [3.19, -0.22, 2.12], "O64": [0.87, 6.11, 3.08], "O65": [4.05, 6.95, 9.64], "O66": [11.14, 9.86, 0.01], "O67": [1.39, 9.01, 4.0], "O68": [4.2, 7.62, 6.37], "O69": [7.09, 7.39, 6.56], "O70": [13.69, 14.31, 7.12], "O71": [5.5, 10.52, 0.1], "O72": [5.76, 9.51, 9.17], "O73": [6.49, 4.34, 2.66], "O74": [6.12, 1.35, 4.09], "O75": [7.22, -0.28, 10.12], "O76": [0.99, 5.61, 12.44], "O77": [6.4, 1.03, 0.96], "O78": [5.87, 2.76, 11.55], "O79": [8.88, 1.02, 6.71], "O80": [3.78, -0.25, 10.81], "O81": [12.29, 7.08, 9.96], "O82": [5.61, 0.5, 7.2], "O83": [6.84, 6.63, 9.42], "O84": [1.34, 8.31, 6.98], "O85": [6.98, 7.05, 0.62], "O86": [3.42, 2.74, 2.22], "O87": [8.81, 0.43, 3.86], "O88": [9.71, -0.54, 12.38], "O89": [10.12, 6.95, 5.48], "O90": [10.69, 11.2, 5.74], "O91": [6.01, 4.39, 5.95], "O92": [0.95, -0.69, 11.87], "O93": [3.63, 5.39, 3.43], "O94": [8.66, 2.35, 9.26], "O95": [4.29, 8.31, 3.43], "O96": [7.96, 10.53, 6.83], "O97": [9.0, 3.03, 0.78], "O98": [5.02, 11.23, 4.12], "O99": [2.27, 9.46, 0.83], "O100": [10.22, 9.7, 2.94], "O101": [9.67, 10.15, 9.38], "O102": [11.62, 4.51, 8.41], "O103": [2.73, 4.11, 9.02], "O104": [1.92, 11.98, 4.32], "Mo105": [0.75, 4.05, 10.49]}}, "gap_in_hse06_ev": 4.81, "gap_in_r2scan_ev": 3.78, "levels": [{"charges": "+3/+2", "above_valence_edge_in_hse06_ev": 2.57, "below_conduction_edge_in_hse06_ev": 2.24, "above_valence_edge_in_r2scan_ev": 2.02}, {"charges": "+2/+1", "above_valence_edge_in_hse06_ev": 3.05, "below_conduction_edge_in_hse06_ev": 1.76, "above_valence_edge_in_r2scan_ev": 2.44}, {"charges": "+1/0", "above_valence_edge_in_hse06_ev": 3.5, "below_conduction_edge_in_hse06_ev": 1.32, "above_valence_edge_in_r2scan_ev": 2.81}, {"charges": "0/−1", "above_valence_edge_in_hse06_ev": 4.01, "below_conduction_edge_in_hse06_ev": 0.8, "above_valence_edge_in_r2scan_ev": 3.35}], "vertical_levels": [{"from_charge": "+3", "to_charge": "+2", "above_valence_edge_in_hse06_ev": 3.68, "below_conduction_edge_in_hse06_ev": 1.13}, {"from_charge": "+2", "to_charge": "+3", "above_valence_edge_in_hse06_ev": 1.47, "below_conduction_edge_in_hse06_ev": 3.34}, {"from_charge": "+2", "to_charge": "+1", "above_valence_edge_in_hse06_ev": 4.23, "below_conduction_edge_in_hse06_ev": 0.59}, {"from_charge": "+1", "to_charge": "+2", "above_valence_edge_in_hse06_ev": 1.85, "below_conduction_edge_in_hse06_ev": 2.96}, {"from_charge": "+1", "to_charge": "0", "above_valence_edge_in_hse06_ev": 4.66, "below_conduction_edge_in_hse06_ev": 0.15}, {"from_charge": "0", "to_charge": "+1", "above_valence_edge_in_hse06_ev": 2.28, "below_conduction_edge_in_hse06_ev": 2.53}, {"from_charge": "−1", "to_charge": "0", "above_valence_edge_in_hse06_ev": 2.59, "below_conduction_edge_in_hse06_ev": 2.22}], "u_by_charge_in_hse06_ev": {"+2": 0.48, "+1": 0.44, "0": 0.51}, "states_in_hse06": [{"charge": "+3", "unpaired_electrons": 0, "lowest_of_the_charges_tried_at_fermi_levels": "below 2.57 eV", "formation_energy_in_r2scan_ev": -1.99, "correction_included_in_hse06_ev": 0.37, "bonds_of_the_added_Mo": "O at 1.82, O at 1.85, O at 1.86, O at 1.97, O at 1.99, O at 2.11 Å", "other_minima": [{"uncorrected_energy_over_this_in_hse06_ev": 0.21, "unpaired_electrons": 0}], "unpaired_electrons_tried_in_either_method": [0], "starts": {"HSE06": 2, "r²SCAN": 9}, "largest_force_ev_per_angstrom": 0.041, "relaxed_positions_of_atoms_that_moved_over_0.15_angstrom": {"La1": [8.7, 5.49, 1.34], "La2": [9.44, 12.15, 7.98], "La4": [2.3, 3.31, 7.15], "La5": [12.0, 8.34, 1.85], "La6": [4.57, 1.8, 0.14], "La7": [7.97, 1.73, 11.37], "La9": [5.92, 7.4, 11.06], "La10": [7.95, 8.8, 8.31], "La11": [1.82, 1.11, 10.16], "La14": [8.71, 5.07, 9.28], "La16": [10.56, 9.28, 5.02], "La17": [1.85, 1.25, 3.34], "La18": [6.81, 2.59, 7.35], "La19": [8.12, 5.77, 5.25], "La20": [7.71, 12.04, 4.92], "La21": [10.06, 7.66, 11.17], "La22": [2.21, 4.44, 1.44], "La24": [11.76, 10.97, 10.42], "La26": [1.25, 11.04, 6.68], "La28": [4.33, 4.17, 10.48], "La30": [2.87, 10.12, 2.95], "La33": [2.45, 6.9, 4.61], "La35": [8.21, 8.84, 2.26], "La36": [10.39, 2.7, 7.69], "La38": [3.63, 0.07, 6.14], "La40": [11.29, 1.5, 13.19], "La41": [5.27, 5.92, 7.51], "O42": [1.35, 5.21, 6.06], "O44": [12.38, 3.46, 2.47], "O46": [7.9, 8.55, 10.78], "O48": [7.94, 10.95, 1.32], "O50": [7.0, 7.27, 3.62], "O51": [9.34, 4.71, 3.46], "O52": [9.59, 7.15, 8.78], "O53": [2.94, 3.26, -0.6], "O54": [0.04, 12.09, 8.38], "O56": [4.18, 5.86, 12.24], "O57": [8.19, 9.75, 4.48], "O59": [11.8, 3.09, 11.24], "O60": [3.72, 10.91, 7.04], "O61": [10.17, 5.19, 11.18], "O62": [4.45, 3.73, 8.11], "O63": [3.06, -0.55, 2.37], "O64": [0.89, 5.95, 2.86], "O65": [3.86, 6.86, 9.5], "O66": [11.13, 9.97, -0.17], "O67": [1.15, 8.71, 3.79], "O68": [4.09, 7.49, 6.3], "O69": [7.01, 7.32, 6.67], "O70": [14.23, 14.25, 7.34], "O71": [5.49, 11.55, -0.3], "O72": [5.68, 9.36, 8.96], "O75": [7.15, -0.19, 10.28], "O76": [1.04, 5.1, 12.02], "O77": [6.74, 1.22, 1.08], "O78": [5.94, 2.72, 11.28], "O79": [8.73, 1.17, 6.72], "O80": [3.67, -0.14, 10.72], "O81": [12.14, 6.83, 10.09], "O83": [6.51, 5.75, 9.6], "O84": [1.05, 8.68, 7.07], "O85": [7.0, 7.2, 0.63], "O86": [3.53, 2.47, 2.19], "O88": [9.76, -0.38, 12.43], "O89": [10.39, 6.96, 5.58], "O90": [10.81, 11.43, 5.88], "O91": [6.21, 4.35, 5.86], "O92": [1.01, -0.38, 11.89], "O93": [3.61, 5.28, 3.25], "O94": [8.53, 2.56, 9.25], "O96": [7.72, 10.84, 7.12], "O97": [9.07, 3.23, 0.85], "O98": [5.46, 11.15, 4.12], "O99": [2.31, 9.3, 0.83], "O100": [10.42, 9.73, 2.79], "O101": [9.72, 10.31, 9.39], "O102": [11.23, 4.61, 8.82], "O103": [1.84, 3.93, 9.62], "O104": [1.93, 11.96, 4.49], "Mo105": [0.27, 4.35, 10.51]}}, {"charge": "+2", "unpaired_electrons": 1, "carriers": "on or beside the defect", "lowest_of_the_charges_tried_at_fermi_levels": "above 2.57 eV and below 3.05 eV", "formation_energy_in_r2scan_ev": 0.04, "correction_included_in_hse06_ev": 0.12, "bonds_of_the_added_Mo": "O at 1.84, O at 1.91, O at 1.97, O at 1.99, O at 2.08, O at 2.25 Å", "atoms_with_most_spin": [{"atom": "Mo105", "spin": 0.77}], "other_minima": [{"uncorrected_energy_over_this_in_hse06_ev": 0.12, "unpaired_electrons": 1}], "unpaired_electrons_tried_in_either_method": [1], "starts": {"HSE06": 2, "r²SCAN": 12}, "largest_force_ev_per_angstrom": 0.01, "relaxed_positions_of_atoms_that_moved_over_0.15_angstrom": {"La2": [9.44, 12.15, 7.97], "La4": [2.27, 3.31, 7.19], "La5": [12.01, 8.37, 1.85], "La6": [4.56, 1.81, 0.14], "La9": [5.91, 7.38, 11.05], "La10": [7.94, 8.8, 8.31], "La11": [1.79, 1.15, 10.14], "La14": [8.7, 5.06, 9.29], "La16": [10.58, 9.3, 5.02], "La17": [1.84, 1.25, 3.33], "La18": [6.8, 2.6, 7.34], "La19": [8.12, 5.78, 5.24], "La20": [7.71, 12.05, 4.91], "La21": [10.09, 7.64, 11.15], "La22": [2.2, 4.45, 1.44], "La24": [11.76, 10.97, 10.41], "La26": [1.26, 11.09, 6.67], "La27": [3.31, 10.81, 11.75], "La28": [4.24, 4.15, 10.45], "La29": [5.95, 12.24, 1.94], "La30": [2.88, 10.13, 2.95], "La33": [2.45, 6.9, 4.6], "La35": [8.22, 8.85, 2.26], "La36": [10.38, 2.71, 7.7], "La38": [3.64, 0.08, 6.13], "La39": [2.14, 7.83, -1.16], "La40": [11.29, 1.53, 13.14], "La41": [5.27, 5.92, 7.5], "O42": [1.35, 5.22, 6.07], "O44": [12.37, 3.48, 2.46], "O46": [7.91, 8.54, 10.79], "O47": [9.89, 7.52, 1.24], "O48": [7.93, 10.96, 1.32], "O50": [6.99, 7.28, 3.62], "O51": [9.33, 4.73, 3.44], "O52": [9.58, 7.15, 8.77], "O53": [2.93, 3.26, -0.54], "O54": [0.02, 12.09, 8.38], "O56": [4.17, 5.86, 12.23], "O57": [8.2, 9.75, 4.47], "O59": [11.74, 2.95, 11.19], "O60": [3.73, 10.9, 7.02], "O61": [10.04, 5.16, 11.23], "O62": [4.48, 3.72, 8.08], "O63": [3.07, -0.55, 2.36], "O64": [0.88, 5.97, 2.86], "O65": [3.85, 6.86, 9.49], "O66": [11.13, 9.98, -0.17], "O67": [1.16, 8.73, 3.79], "O68": [4.08, 7.49, 6.29], "O70": [14.21, 14.18, 7.3], "O71": [5.5, 11.54, -0.3], "O72": [5.67, 9.36, 8.97], "O75": [7.14, -0.2, 10.28], "O76": [1.02, 5.08, 11.98], "O77": [6.73, 1.23, 1.09], "O78": [5.9, 2.71, 11.25], "O79": [8.73, 1.16, 6.71], "O80": [3.68, -0.14, 10.72], "O81": [12.17, 6.92, 10.05], "O83": [6.51, 5.78, 9.58], "O84": [1.06, 8.72, 7.07], "O86": [3.53, 2.47, 2.2], "O89": [10.38, 6.97, 5.56], "O90": [10.82, 11.45, 5.88], "O91": [6.22, 4.36, 5.84], "O92": [1.0, -0.41, 11.89], "O93": [3.6, 5.29, 3.26], "O94": [8.5, 2.55, 9.23], "O96": [7.71, 10.84, 7.12], "O97": [9.03, 3.21, 0.86], "O98": [5.46, 11.15, 4.1], "O99": [2.3, 9.31, 0.83], "O100": [10.43, 9.76, 2.79], "O101": [9.71, 10.3, 9.37], "O102": [11.21, 4.64, 8.82], "O103": [1.89, 3.73, 9.56], "Mo105": [0.23, 4.31, 10.5]}}, {"charge": "+1", "unpaired_electrons": 2, "carriers": "on or beside the defect", "lowest_of_the_charges_tried_at_fermi_levels": "above 3.05 eV and below 3.50 eV", "formation_energy_in_r2scan_ev": 2.48, "correction_included_in_hse06_ev": -0.01, "bonds_of_the_added_Mo": "O at 1.92, O at 2.01, O at 2.05, O at 2.10, O at 2.20, O at 2.21 Å", "atoms_with_most_spin": [{"atom": "Mo105", "spin": 1.57}], "other_minima": [{"uncorrected_energy_over_this_in_hse06_ev": 0.14, "unpaired_electrons": 2}], "unpaired_electrons_tried_in_either_method": [0, 2], "starts": {"HSE06": 2, "r²SCAN": 14}, "largest_force_ev_per_angstrom": 0.009, "relaxed_positions_of_atoms_that_moved_over_0.15_angstrom": {"La2": [9.42, 12.17, 7.97], "La4": [2.3, 3.33, 7.23], "La5": [12.0, 8.32, 1.84], "La6": [4.58, 1.83, 0.15], "La7": [7.97, 1.73, 11.37], "La9": [5.93, 7.38, 11.05], "La10": [7.96, 8.79, 8.32], "La11": [1.81, 1.21, 10.18], "La14": [8.72, 5.03, 9.3], "La16": [10.6, 9.29, 5.02], "La17": [1.84, 1.25, 3.33], "La18": [6.8, 2.6, 7.31], "La19": [8.12, 5.78, 5.23], "La20": [7.71, 12.05, 4.91], "La21": [10.1, 7.62, 11.16], "La22": [2.13, 4.49, 1.4], "La24": [11.75, 10.97, 10.4], "La26": [1.26, 11.09, 6.69], "La27": [3.3, 10.81, 11.75], "La28": [4.26, 4.16, 10.44], "La29": [5.93, 12.26, 1.94], "La30": [2.87, 10.12, 2.95], "La33": [2.45, 6.89, 4.6], "La35": [8.21, 8.86, 2.27], "La36": [10.4, 2.7, 7.69], "La38": [3.63, 0.09, 6.14], "La39": [2.15, 7.79, -1.13], "La40": [11.29, 1.53, 13.15], "La41": [5.29, 5.92, 7.51], "O42": [1.36, 5.22, 6.07], "O44": [12.35, 3.47, 2.47], "O46": [7.93, 8.55, 10.79], "O48": [7.92, 10.97, 1.33], "O50": [6.98, 7.29, 3.63], "O51": [9.32, 4.71, 3.44], "O52": [9.58, 7.13, 8.78], "O53": [2.96, 3.28, -0.53], "O54": [0.0, 12.12, 8.37], "O56": [4.24, 5.9, 12.21], "O57": [8.2, 9.75, 4.49], "O59": [11.83, 3.02, 11.33], "O60": [3.73, 10.89, 7.02], "O61": [9.93, 5.2, 11.29], "O62": [4.55, 3.71, 8.07], "O63": [3.06, -0.56, 2.37], "O64": [0.85, 5.96, 2.91], "O65": [3.87, 6.84, 9.46], "O66": [11.11, 10.0, -0.17], "O67": [1.16, 8.71, 3.8], "O68": [4.09, 7.48, 6.29], "O70": [14.22, 14.19, 7.32], "O71": [5.5, 11.56, -0.3], "O72": [5.68, 9.36, 8.99], "O73": [6.45, 4.34, 2.51], "O75": [7.13, -0.2, 10.29], "O76": [1.07, 5.27, 12.14], "O77": [6.74, 1.24, 1.1], "O78": [5.94, 2.72, 11.25], "O79": [8.72, 1.14, 6.69], "O80": [3.68, -0.11, 10.73], "O81": [12.18, 6.91, 10.02], "O83": [6.54, 5.8, 9.57], "O84": [1.07, 8.71, 7.07], "O85": [7.01, 7.23, 0.65], "O86": [3.54, 2.43, 2.21], "O89": [10.38, 6.96, 5.57], "O90": [10.82, 11.43, 5.89], "O91": [6.22, 4.38, 5.81], "O92": [1.0, -0.4, 11.89], "O93": [3.58, 5.3, 3.22], "O94": [8.52, 2.51, 9.22], "O96": [7.7, 10.84, 7.12], "O97": [9.03, 3.2, 0.87], "O98": [5.47, 11.16, 4.1], "O99": [2.3, 9.3, 0.83], "O100": [10.44, 9.78, 2.79], "O101": [9.72, 10.3, 9.35], "O102": [11.25, 4.58, 8.78], "O103": [2.01, 3.74, 9.55], "O104": [1.93, 11.95, 4.49], "Mo105": [0.24, 4.36, 10.5]}}, {"charge": "0", "unpaired_electrons": 3, "carriers": "on or beside the defect", "lowest_of_the_charges_tried_at_fermi_levels": "above 3.50 eV and below 4.01 eV", "formation_energy_in_r2scan_ev": 5.29, "bonds_of_the_added_Mo": "O at 2.10, O at 2.12, O at 2.14, O at 2.19, O at 2.21, O at 2.24 Å", "atoms_with_most_spin": [{"atom": "Mo105", "spin": 2.37}, {"atom": "O59", "spin": 0.1, "from_the_added_atom_angstrom": 2.1, "bonds": "Mo at 2.10, La at 2.28, La at 2.34 Å"}], "unpaired_electrons_tried_in_either_method": [1, 3], "starts": {"HSE06": 1, "r²SCAN": 18}, "largest_force_ev_per_angstrom": 0.031, "relaxed_positions_of_atoms_that_moved_over_0.15_angstrom": {"La2": [9.4, 12.17, 7.97], "La4": [2.31, 3.34, 7.27], "La5": [12.01, 8.29, 1.85], "La6": [4.61, 1.84, 0.14], "La7": [8.01, 1.7, 11.36], "La9": [5.95, 7.38, 11.03], "La10": [7.97, 8.79, 8.33], "La11": [1.8, 1.27, 10.23], "La14": [8.77, 4.99, 9.28], "La16": [10.6, 9.27, 5.01], "La17": [1.83, 1.24, 3.35], "La19": [8.13, 5.77, 5.23], "La20": [7.69, 12.04, 4.9], "La21": [10.12, 7.61, 11.16], "La22": [2.07, 4.5, 1.36], "La24": [11.75, 10.98, 10.39], "La26": [1.25, 11.08, 6.71], "La27": [3.29, 10.83, 11.75], "La28": [4.31, 4.18, 10.43], "La29": [5.91, 12.28, 1.95], "La30": [2.86, 10.11, 2.96], "La33": [2.45, 6.87, 4.6], "La35": [8.2, 8.87, 2.27], "La36": [10.46, 2.63, 7.7], "La38": [3.62, 0.1, 6.16], "La40": [11.29, 1.54, 13.15], "La41": [5.31, 5.92, 7.5], "O42": [1.38, 5.21, 6.07], "O44": [12.35, 3.46, 2.51], "O45": [11.46, 0.6, 2.79], "O46": [7.95, 8.56, 10.8], "O48": [7.89, 10.97, 1.35], "O50": [6.98, 7.28, 3.63], "O51": [9.32, 4.7, 3.44], "O52": [9.59, 7.11, 8.78], "O53": [3.02, 3.32, -0.51], "O54": [-0.03, 12.13, 8.35], "O55": [11.45, 2.7, 5.58], "O56": [4.29, 5.92, 12.19], "O57": [8.19, 9.75, 4.49], "O59": [11.9, 2.95, 11.46], "O60": [3.72, 10.9, 7.05], "O61": [9.92, 5.21, 11.3], "O62": [4.59, 3.7, 8.06], "O63": [3.05, -0.59, 2.39], "O64": [0.83, 5.94, 2.97], "O65": [3.92, 6.84, 9.44], "O66": [11.09, 10.03, -0.18], "O67": [1.16, 8.7, 3.83], "O68": [4.1, 7.48, 6.29], "O70": [14.18, 14.23, 7.34], "O71": [5.5, 11.59, -0.29], "O72": [5.69, 9.36, 9.01], "O73": [6.43, 4.33, 2.51], "O75": [7.12, -0.22, 10.3], "O76": [1.09, 5.43, 12.31], "O77": [6.75, 1.24, 1.12], "O78": [5.99, 2.73, 11.25], "O79": [8.69, 1.09, 6.67], "O80": [3.68, -0.1, 10.75], "O83": [6.59, 5.79, 9.55], "O84": [1.09, 8.72, 7.09], "O85": [7.02, 7.23, 0.65], "O86": [3.57, 2.35, 2.22], "O89": [10.37, 6.95, 5.59], "O90": [10.82, 11.4, 5.9], "O91": [6.21, 4.38, 5.79], "O92": [0.99, -0.41, 11.9], "O93": [3.56, 5.29, 3.18], "O96": [7.68, 10.82, 7.12], "O97": [9.02, 3.2, 0.88], "O98": [5.45, 11.16, 4.12], "O99": [2.29, 9.29, 0.85], "O100": [10.43, 9.79, 2.8], "O101": [9.73, 10.29, 9.32], "O102": [11.24, 4.52, 8.69], "O103": [2.07, 3.82, 9.56], "O104": [1.94, 11.94, 4.52], "Mo105": [0.28, 4.44, 10.51]}}, {"charge": "−1", "unpaired_electrons": 2, "carriers": "on or beside the defect", "lowest_of_the_charges_tried_at_fermi_levels": "above 4.01 eV", "formation_energy_in_r2scan_ev": 8.64, "correction_included_in_hse06_ev": 0.09, "bonds_of_the_added_Mo": "O at 1.94, O at 2.04, O at 2.05, O at 2.13 Å", "atoms_with_most_spin": [{"atom": "Mo105", "spin": 1.55}, {"atom": "O53", "spin": 0.12, "from_the_added_atom_angstrom": 2.1, "bonds": "Mo at 2.13, La at 2.40, La at 2.42, La at 2.58 Å"}], "other_minima": [{"uncorrected_energy_over_this_in_hse06_ev": 0.41, "unpaired_electrons": 4}], "unpaired_electrons_tried_in_either_method": [0, 2, 4], "starts": {"HSE06": 2, "r²SCAN": 17}, "largest_force_ev_per_angstrom": 0.044, "relaxed_positions_of_atoms_that_moved_over_0.15_angstrom": {"La1": [8.52, 5.45, 1.31], "La3": [7.95, 2.41, 2.89], "La4": [1.71, 3.12, 6.73], "La7": [7.75, 1.59, 11.5], "La8": [10.91, 0.88, 5.36], "La11": [1.51, 0.1, 9.57], "La14": [8.28, 4.99, 9.45], "La16": [9.74, 9.27, 5.17], "La19": [8.1, 5.67, 5.31], "La20": [7.84, 12.26, 4.82], "La21": [10.34, 7.17, 11.33], "La22": [2.01, 4.86, 1.3], "La24": [11.82, 10.37, 10.46], "La32": [8.28, 10.77, 11.35], "La34": [10.42, 11.78, 1.63], "La36": [10.46, 2.7, 8.4], "La37": [-0.38, 4.58, 4.05], "La38": [3.69, -0.02, 5.98], "O43": [2.46, 9.36, 10.19], "O44": [12.23, 3.7, 2.09], "O45": [11.53, 0.84, 2.6], "O47": [9.77, 7.36, 1.53], "O49": [3.16, 2.1, 5.18], "O51": [9.18, 4.41, 3.59], "O53": [2.63, 3.59, -0.85], "O54": [0.29, 11.21, 8.3], "O55": [11.96, 2.95, 5.06], "O56": [4.02, 5.77, 12.43], "O57": [7.77, 10.02, 4.14], "O59": [11.88, 2.38, 10.59], "O60": [3.42, 11.3, 7.24], "O61": [9.26, 5.03, 11.46], "O65": [3.95, 6.87, 9.49], "O66": [10.73, 9.93, 0.08], "O70": [12.64, 14.13, 6.85], "O72": [5.74, 9.51, 8.92], "O76": [0.82, 5.97, 12.47], "O79": [8.97, 1.07, 6.86], "O81": [12.14, 7.86, 9.96], "O82": [5.77, 0.36, 7.18], "O85": [6.84, 7.26, 0.72], "O86": [3.34, 2.85, 2.1], "O87": [8.98, 0.55, 4.01], "O90": [10.82, 11.29, 5.74], "O92": [0.91, -0.69, 11.7], "O94": [8.48, 2.35, 9.45], "O96": [8.3, 10.4, 6.86], "O98": [5.1, 11.13, 4.0], "O99": [2.11, 9.5, 0.8], "O102": [11.89, 4.53, 8.6], "O103": [2.94, 3.94, 8.76], "Mo105": [1.45, 3.36, 9.86]}}]}